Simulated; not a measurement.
{"formula": "CuVO4", "space_group": "Imma", "property": "Bader charges", "method": {"name": "r²SCAN+rVV10, with Bader's analysis of the density", "program": "our DFT code", "known_error": "In our tests on over 100 crystals, our DFT code's and VASP's mean charges of an element differed by 0.01 e in the median, and by about 0.3 e at most, in perchlorates, where our DFT code's match a calculation with all the electrons."}, "notes": ["A Bader charge is not an oxidation state: in a salt it's usually smaller, and in an alloy it also counts how the atoms share the space.", "Our own script averages the atoms' charges, and gives any maximum of the density on a bond between two like atoms of a non-metal or metalloid to those atoms."], "caution": "The crystal's structure or ground state is in some doubt; see the notes after the results.", "values": {"mean_charges_e": {"Cu": 1.41, "V": 2.29, "O": -0.93}, "mean_basin_volumes_Å3": {"Cu": 8.4, "V": 6.4, "O": 12.2}}, "structure": {"cell": {"a": 5.588, "b": 6.104, "c": 7.448}, "sites": [["Cu", "4c", 0.25, 0.25, 0.25], ["V", "4e", 0, 0.25, 0.711], ["O", "8h", 0, 0.057, 0.2327], ["O", "8i", 0.2406, 0.25, 0.5796]], "relaxed_in": "r²SCAN+rVV10", "starting_structure": "a calculated one from the Alexandria database"}, "ground_state": {"method": "r²SCAN+rVV10", "program": "our DFT code", "energy_above_hull_meV_per_atom": 83, "magnetic_order": "none"}, "notes_on_the_results": {"notes": ["The remaining notes are on the crystal's structure and ground state.", "Learned potentials relaxed some other structures of this formula and put them higher, and DFT didn't calculate them, so one may still be lower.", "In r²SCAN+rVV10, a gap as narrow as this crystal's is often half the real one, or less."]}, "run_times": {"this_property": ["Our DFT code, r²SCAN+rVV10 single point with Bader charges (12 atoms, 288 k-points): 20 s on 4 vCPUs (AMD EPYC)."]}}